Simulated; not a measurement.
{"formula": "AgCoF4", "space_group": "Cmmm", "property": "band gap and magnetic moments under pressure", "method": {"name": "r²SCAN+U (U = 2.3 eV on Co), from cells of slightly less and more volume with the shape and atoms relaxed, at 0 K", "program": "dft", "known_error": "In our tests of r²SCAN on nine mostly stiff crystals without moments, the gap's dE/d ln V was on average 1.0 eV from the measured one and its dE/dP 7 meV per GPa, though a soft crystal's error per GPa can be many times that, and those tests say nothing of a magnet's slopes."}, "notes": ["The remaining notes are on the crystal's structure and ground state.", "In our tests on five chlorides and bromides, the gap in r²SCAN with a U was up to 1.5 eV too narrow. We have tested no fluoride, whose gap may be several eV too narrow.", "r²SCAN+U can choose the wrong magnetic order, or give one to a crystal that really has none."], "caution": "Some of these results are doubtful; see the notes after them.", "values": {"gap_slope_with_pressure_meV_per_GPa": -77.7, "gap_slope_with_log_volume_eV": 5.36, "least_direct_gap_slope_with_log_volume_eV": 5.3, "log_moment_slope_with_log_volume": 0.08, "hydrostatic_bulk_modulus_GPa": 69.0}, "structure": {"cell": {"a": 7.321, "b": 7.324, "c": 3.09}, "sites": [["Ag", "2a", 0, 0, 0], ["Co", "2c", 0.5, 0, 0.5], ["F", "4g", 0.3263, 0, 0], ["F", "4j", 0, 0.2502, 0.5]], "relaxed_in": "r²SCAN+U (U = 2.3 eV on Co)", "starting_structure": "a calculated one from the Open Quantum Materials Database"}, "ground_state": {"method": "r²SCAN+U", "program": "dft", "energy_above_hull_meV_per_atom": 27, "band_gap_eV": 0.71, "magnetic_order": "antiferromagnetic"}, "notes_on_the_results": {"notes": ["With 2% less and more volume (steps of 0.02 in ln V), and the shape and atoms relaxed, in the same magnetic order, the pressure changes by +1.47 and −1.29 GPa, which is a bulk modulus of 69.0 GPa. Each 1% of volume changes a by 0.53%, b by 0.28% and c by 0.19%.", "The r²SCAN+U gap changes by −109 meV when squeezed and by +106 meV when stretched, so dE/d ln V is 5.36 eV and dE/dP is −77.7 meV per GPa.", "The least direct gap changes by −107 meV when squeezed and by +105 meV when stretched, so its dE/d ln V is 5.30 eV and its dE/dP is −76.7 meV per GPa.", "The integral of the spin density's size, which is 0.67 μB per atom, changes by −0.16% when squeezed and by +0.15% when stretched, so d ln m/d ln V is 0.08.", "In this method a strain lowers the structure's energy, so it is mechanically unstable, and these results are for it with its symmetry kept.", "The remaining notes are on the crystal's structure and ground state.", "The crystal's relaxation began in space group C2/m with 6 atoms in the primitive cell, and ended within 0.03 Å of the higher symmetry of space group Cmmm.", "The crystal lies 27 meV per atom above another structure of this formula, one built by analogy with a form of AgPdF₄, in space group P2_1/c."]}, "run_times": {"this_property": ["r²SCAN+U relaxation in a fixed cell, 9 runs (12 atoms, 224 k-points, spin-polarised): from 11 s (2 steps) to 30 s (3 steps) on 16 vCPUs (AMD EPYC), summing to 2.9 min.", "r²SCAN+U single point with band energies, 3 runs (12 atoms, 224 k-points, bands at 75 k-points, spin-polarised): 12 to 21 s each on 16 vCPUs (AMD EPYC), summing to 51 s.", "Together these used 60 vCPU-minutes."]}}